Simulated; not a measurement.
{"material": "Nb₃Ge on 3C-SiC(001)", "family": "contacts to silicon carbide", "design": {"semiconductor": "3C-SiC", "face": "(001)", "contact": "Nb3Ge"}, "name": "Nb₃Ge on 3C-SiC(001)", "semiconductor": "3C-SiC", "semiconductor_face": "(001)", "contact": "Nb3Ge", "contact_structure": "A15", "contact_space_group": "Pm-3n", "spin": "none, so any magnetic order is left out", "terminating_element": null, "segregated_element": null, "method": "Periodic cells of alternating semiconductor and contact, each with two interfaces and its own orientation of the contact, which takes the strain. The learned potential PET-MAD chose each cell's endings and arrangement. Our DFT code then relaxed all but the semiconductor's middle in r²SCAN (PAW, 480 eV). A barrier joins r²SCAN's Fermi level to the bulk's HSE06 band edges through the electrostatic potential in that middle, with spin–orbit coupling in the valence edge. It and the interface energy are means of the cell's two interfaces. The interface energy is against the bulk semiconductor and the strained contact, whose strain energy is the learned potential's, at the chemical potentials given, which are in the middle of any range that is left free, and against the pure element for any added atoms. That with no reservoir has each cell at the potentials that favour it least, of those that the two crystals allow. A relaxation has settled once its forces are under 0.12 eV/Å and the next step promises under 0.03 eV, or once they are under 0.35 eV/Å and two steps have gained under 0.03 eV.", "check_against_measurements": {"summary": "This method failed its comparison with measurements on such contacts. Against 8 published barriers of cleanly laid or reacted contacts on bare 6H-SiC, it was 0.39 eV off (root mean square), and 0.18 eV too high on average. Seven more, on oxygen-covered 3C-SiC, were 0.71 eV too low. Over all 15, the difference between two contacts was 0.51 eV off, which is worse than the 0.41 eV of predicting none, and had the right sign in only 12 of 23 pairs that differ by 0.2 eV or more. Most compounds, and interface energies, are unchecked. The calculated gaps are 0.11 to 0.14 eV under the measured ones in Hara's thesis (Kyoto University). So these values are this method's, and aren't known to be a real contact's.", "properties": {}}, "notes": ["with one cell, the barrier is that of the arrangement found, and another search could give a different one", "every interface is clean and at 0 K; the search lets the outer 3 to 4 Å of each crystal mix, which for a reactive metal can take up most or all of the contact, as that may be only 11 Å thick", "the search is short and can miss the lowest arrangement, and the barriers have no image lowering or band bending", "the k-mesh is shifted to leave out the zone's centre, so states at a band's very edge aren't sampled; a negative barrier means that the Fermi level lies in the band, and its size is rough", "VASP supplied the band edges' small steps from the k-mesh to the true extrema, and the spin–orbit shift"], "electron_barrier_eV": 0.59, "hole_barrier_eV": 1.63, "hse06_band_gap_eV": 2.22, "interface_energy_J_per_m2": 1.85, "interface_energy_with_no_reservoir_J_per_m2": 2.11, "values_are": "means over the cells", "cells_without_a_result": 0, "barrier_standard_error_eV": 0.27, "barrier_standard_error_is": "from the 0.27 eV by which such a contact's cells usually scatter", "chemical_potentials_against_the_elements_eV": {"Si": -0.36, "C": -0.36, "Nb": -0.22, "Ge": -0.67}, "cells": [{"contact_face": "(100)", "contact_strains_percent": [-5.4, -5.4], "area_angstrom2": 47.4, "formula": "C50Ge12Nb38Si53", "electron_barrier_eV": 0.59, "hole_barrier_eV": 1.63, "interface_energy_J_per_m2": 1.85, "k_mesh": [4, 4, 1], "largest_force_eV_per_angstrom": 0.138, "relaxation_settled": true, "thickest_mixed_layer_angstrom": 0.0, "contact_atoms": 50, "contact_atoms_over_3.6_angstrom_from_the_semiconductors": 34, "structure_from_the_learned_potential": {"lattice_angstrom": [[3.079, 6.157, 0.0], [-6.157, 3.079, 0.0], [1.505, -1.421, 40.003]], "species": ["Nb", "Nb", "Ge", "Ge", "Nb", "Nb", "Nb", "Nb", "Nb", "Nb", "Si", "Si", "Si", "Si", "C", "C", "C", "C", "C", "Si", "Si", "Si", "Si", "Si", "C", "C", "C", "C", "C", "Si", "Si", "Si", "Si", "Si", "C", "C", "C", "C", "C", "Si", "Si", "Si", "Si", "Si", "C", "C", "C", "C", "C", "Si", "Si", "Si", "Si", "Si", "C", "C", "C", "C", "C", "Si", "Si", "Si", "Si", "Si", "C", "C", "C", "C", "C", "Si", "Si", "Si", "Si", "Si", "C", "C", "C", "C", "C", "Si", "Si", "Si", "Si", "Si", "C", "C", "C", "C", "C", "Si", "Si", "Si", "Si", "Si", "C", "C", "C", "C", "C", "Si", "Si", "Si", "Si", "Si", "C", "C", "C", "C", "C", "Si", "Si", "Si", "Si", "Nb", "Nb", "Nb", "Nb", "Ge", "Ge", "Nb", "Nb", "Nb", "Nb", "Nb", "Nb", "Nb", "Nb", "Ge", "Ge", "Nb", "Nb", "Nb", "Nb", "Ge", "Ge", "Nb", "Nb", "Nb", "Nb", "Nb", "Nb", "Nb", "Nb", "Ge", "Ge", "Nb", "Nb", "Nb", "Nb", "Ge", "Ge", "Nb", "Nb"], "cartesian_positions_angstrom": [[-3.018, 6.045, -14.067], [-1.482, 1.42, -13.993], [2.401, 5.287, -12.87], [-2.296, 3.74, -12.867], [0.419, 3.331, -12.802], [-1.072, 7.937, -12.8], [-4.961, 4.155, -12.8], [-0.319, 5.642, -12.676], [-3.063, 6.122, -11.266], [-1.52, 1.506, -10.899], [1.27, 4.716, -10.365], [-1.26, 4.553, -10.327], [-4.947, 4.551, -10.275], [-1.237, 7.766, -10.27], [-1.532, 3.04, -9.297], [-4.59, 6.16, -9.29], [1.538, 6.197, -9.269], [-1.574, 6.171, -9.262], [-4.621, 3.082, -9.164], [-0.006, 3.066, -8.202], [0.007, 6.178, -8.191], [-3.047, 3.094, -8.178], [3.052, 6.148, -8.164], [-3.083, 6.166, -8.144], [-0.002, 4.619, -7.101], [-0.002, 1.543, -7.083], [-3.073, 1.549, -7.084], [-3.07, 4.627, -7.075], [-3.091, 7.696, -7.066], [-1.531, 4.623, -5.992], [-4.618, 4.618, -5.992], [-1.537, 7.702, -5.991], [-1.538, 1.543, -5.988], [1.527, 4.616, -5.989], [-4.618, 3.081, -4.901], [1.536, 3.078, -4.899], [1.538, 6.157, -4.9], [-1.539, 3.083, -4.9], [-1.536, 6.162, -4.901], [0.0, 6.157, -3.81], [-3.079, 3.079, -3.81], [-3.079, 6.157, -3.81], [0.0, 0.0, -3.81], [0.0, 3.079, -3.81], [-3.079, 1.539, -2.721], [-3.079, 4.618, -2.721], [-3.079, 7.696, -2.721], [0.0, 1.539, -2.721], [0.0, 4.618, -2.721], [1.539, 4.618, -1.633], [-1.539, 1.539, -1.633], [-1.539, 4.618, -1.633], [-1.539, 7.696, -1.633], [-4.618, 4.618, -1.633], [1.539, 6.157, -0.544], [-1.539, 3.079, -0.544], [-1.539, 6.157, -0.544], [-4.618, 3.079, -0.544], [1.539, 3.079, -0.544], [-3.079, 6.157, 0.544], [0.0, 0.0, 0.544], [0.0, 3.079, 0.544], [0.0, 6.157, 0.544], [-3.079, 3.079, 0.544], [-3.079, 7.696, 1.633], [0.0, 1.539, 1.633], [0.0, 4.618, 1.633], [-3.079, 1.539, 1.633], [-3.079, 4.618, 1.633], [-1.539, 4.618, 2.721], [-1.539, 7.696, 2.721], [-4.618, 4.618, 2.721], [1.539, 4.618, 2.721], [-1.539, 1.539, 2.721], [-1.539, 6.157, 3.81], [-4.618, 3.079, 3.81], [1.539, 3.079, 3.81], [1.539, 6.157, 3.81], [-1.539, 3.079, 3.81], [-0.001, 3.079, 4.898], [0.001, 6.155, 4.901], [-3.079, 3.078, 4.9], [-3.077, 6.155, 4.899], [0.0, -0.001, 4.901], [-3.078, 4.617, 5.991], [0.002, 4.616, 5.991], [-3.076, 7.692, 5.99], [-0.002, 1.542, 5.989], [0.001, 7.695, 5.991], [-1.538, 4.614, 7.08], [1.544, 4.604, 7.081], [-1.54, 1.536, 7.081], [-4.62, 4.622, 7.08], [-1.536, 7.692, 7.082], [1.546, 6.143, 8.159], [-4.621, 3.084, 8.161], [-1.542, 3.077, 8.174], [-1.533, 6.151, 8.175], [1.54, 3.072, 8.19], [3.08, 6.15, 9.233], [0.017, 6.123, 9.26], [-3.09, 3.103, 9.263], [-0.015, 3.078, 9.284], [-3.061, 6.144, 9.285], [0.001, 7.69, 10.254], [-0.005, 1.501, 10.364], [-3.075, 7.719, 10.367], [-0.037, 4.607, 10.367], [-3.037, 4.618, 10.373], [-1.472, 7.363, 11.359], [-1.607, 1.85, 11.361], [-4.533, 4.89, 11.436], [1.455, 4.333, 11.442], [-1.526, 4.619, 11.981], [-6.147, 3.076, 12.348], [0.406, 2.711, 13.819], [-3.44, 6.529, 13.838], [-3.827, 3.81, 13.944], [0.787, 5.432, 13.951], [-1.871, 1.948, 13.892], [-1.168, 7.292, 13.89], [-1.519, 4.623, 15.078], [-6.134, 3.083, 15.153], [1.17, 4.25, 16.486], [-3.448, 2.712, 16.55], [0.412, 6.532, 16.551], [-4.207, 4.992, 16.489], [-0.748, 2.316, 16.529], [-2.29, 6.926, 16.533], [-1.515, 4.62, 17.815], [-6.134, 3.082, 17.839], [0.393, 2.691, 19.197], [-1.149, 7.308, 19.21], [0.791, 5.39, 19.201], [-3.827, 3.85, 19.202], [-3.428, 6.548, 19.2], [-1.886, 1.931, 19.211], [-1.516, 4.622, 20.525], [-6.133, 3.082, 20.565], [1.171, 4.25, 21.888], [-3.447, 2.712, 21.878], [0.413, 6.529, 21.882], [-4.207, 4.994, 21.891], [-0.75, 2.312, 21.889], [-2.288, 6.929, 21.889], [-1.513, 4.622, 23.249], [-6.136, 3.081, 23.274], [0.391, 2.693, 24.596], [-1.144, 7.305, 24.538], [0.796, 5.388, 24.567], [-3.828, 3.851, 24.546], [-3.428, 6.55, 24.602], [-1.886, 1.929, 24.546]]}, "structure_relaxed_in_r2scan": {"lattice_angstrom": [[3.079, 6.157, 0.0], [-6.157, 3.079, 0.0], [1.47, -1.318, 40.073]], "species": ["Nb", "Nb", "Ge", "Ge", "Nb", "Nb", "Nb", "Nb", "Nb", "Nb", "Si", "Si", "Si", "Si", "C", "C", "C", "C", "C", "Si", "Si", "Si", "Si", "Si", "C", "C", "C", "C", "C", "Si", "Si", "Si", "Si", "Si", "C", "C", "C", "C", "C", "Si", "Si", "Si", "Si", "Si", "C", "C", "C", "C", "C", "Si", "Si", "Si", "Si", "Si", "C", "C", "C", "C", "C", "Si", "Si", "Si", "Si", "Si", "C", "C", "C", "C", "C", "Si", "Si", "Si", "Si", "Si", "C", "C", "C", "C", "C", "Si", "Si", "Si", "Si", "Si", "C", "C", "C", "C", "C", "Si", "Si", "Si", "Si", "Si", "C", "C", "C", "C", "C", "Si", "Si", "Si", "Si", "Si", "C", "C", "C", "C", "C", "Si", "Si", "Si", "Si", "Nb", "Nb", "Nb", "Nb", "Ge", "Ge", "Nb", "Nb", "Nb", "Nb", "Nb", "Nb", "Nb", "Nb", "Ge", "Ge", "Nb", "Nb", "Nb", "Nb", "Ge", "Ge", "Nb", "Nb", "Nb", "Nb", "Nb", "Nb", "Nb", "Nb", "Ge", "Ge", "Nb", "Nb", "Nb", "Nb", "Ge", "Ge", "Nb", "Nb"], "cartesian_positions_angstrom": [[-2.972, 5.968, -14.044], [-1.425, 1.33, -13.978], [2.445, 5.199, -12.886], [-2.242, 3.678, -12.892], [0.466, 3.219, -12.812], [-0.991, 7.838, -12.789], [-4.918, 4.094, -12.761], [-0.282, 5.579, -12.608], [-3.075, 6.111, -11.222], [-1.504, 1.506, -10.96], [1.283, 4.72, -10.341], [-1.251, 4.575, -10.293], [-4.938, 4.529, -10.261], [-1.274, 7.778, -10.263], [-1.547, 3.048, -9.31], [-4.599, 6.154, -9.297], [1.556, 6.182, -9.264], [-1.569, 6.182, -9.249], [-4.625, 3.074, -9.143], [-0.022, 3.06, -8.204], [0.022, 6.179, -8.186], [-3.051, 3.091, -8.171], [3.053, 6.142, -8.148], [-3.085, 6.164, -8.134], [-0.001, 4.615, -7.102], [-0.004, 1.544, -7.081], [-3.07, 1.546, -7.08], [-3.072, 4.624, -7.073], [-3.092, 7.689, -7.057], [-1.532, 4.622, -5.992], [-4.621, 4.618, -5.991], [-1.535, 7.698, -5.989], [-1.538, 1.543, -5.986], [1.527, 4.613, -5.985], [-4.618, 3.08, -4.901], [1.535, 3.076, -4.897], [1.538, 6.156, -4.899], [-1.54, 3.082, -4.899], [-1.535, 6.158, -4.9], [0.0, 6.157, -3.81], [-3.079, 3.079, -3.81], [-3.079, 6.157, -3.81], [0.0, 0.0, -3.81], [0.0, 3.079, -3.81], [-3.079, 1.539, -2.721], [-3.079, 4.618, -2.721], [-3.079, 7.696, -2.721], [0.0, 1.539, -2.721], [0.0, 4.618, -2.721], [1.539, 4.618, -1.633], [-1.539, 1.539, -1.633], [-1.539, 4.618, -1.633], [-1.539, 7.696, -1.633], [-4.618, 4.618, -1.633], [1.539, 6.157, -0.544], [-1.539, 3.079, -0.544], [-1.539, 6.157, -0.544], [-4.618, 3.079, -0.544], [1.539, 3.079, -0.544], [-3.079, 6.157, 0.544], [0.0, 0.0, 0.544], [0.0, 3.079, 0.544], [0.0, 6.157, 0.544], [-3.079, 3.079, 0.544], [-3.079, 7.696, 1.633], [0.0, 1.539, 1.633], [0.0, 4.618, 1.633], [-3.079, 1.539, 1.633], [-3.079, 4.618, 1.633], [-1.539, 4.618, 2.721], [-1.539, 7.696, 2.721], [-4.618, 4.618, 2.721], [1.539, 4.618, 2.721], [-1.539, 1.539, 2.721], [-1.539, 6.157, 3.81], [-4.618, 3.079, 3.81], [1.539, 3.079, 3.81], [1.539, 6.157, 3.81], [-1.539, 3.079, 3.81], [-0.002, 3.078, 4.897], [0.0, 6.155, 4.9], [-3.081, 3.077, 4.899], [-3.079, 6.154, 4.897], [-0.001, -0.001, 4.901], [-3.084, 4.615, 5.988], [-0.001, 4.615, 5.988], [-3.079, 7.689, 5.986], [-0.004, 1.543, 5.988], [-0.003, 7.694, 5.99], [-1.544, 4.615, 7.075], [1.541, 4.602, 7.076], [-1.544, 1.542, 7.078], [-4.626, 4.624, 7.079], [-1.543, 7.689, 7.079], [1.542, 6.142, 8.148], [-4.63, 3.083, 8.157], [-1.548, 3.083, 8.169], [-1.546, 6.148, 8.169], [1.536, 3.074, 8.191], [3.068, 6.148, 9.222], [0.011, 6.129, 9.24], [-3.098, 3.101, 9.253], [-0.027, 3.096, 9.278], [-3.066, 6.13, 9.29], [-0.001, 7.689, 10.229], [-0.027, 1.506, 10.351], [-3.078, 7.713, 10.374], [-0.036, 4.629, 10.359], [-3.056, 4.601, 10.388], [-1.457, 7.376, 11.341], [-1.631, 1.817, 11.355], [-4.567, 4.884, 11.392], [1.431, 4.347, 11.424], [-1.525, 4.624, 12.048], [-6.148, 3.062, 12.301], [0.422, 2.727, 13.705], [-3.376, 6.558, 13.845], [-3.818, 3.835, 13.97], [0.83, 5.455, 13.954], [-1.822, 2.0, 13.89], [-1.151, 7.301, 13.853], [-1.482, 4.647, 15.051], [-6.11, 3.106, 15.129], [1.196, 4.282, 16.49], [-3.42, 2.753, 16.534], [0.443, 6.526, 16.551], [-4.174, 4.997, 16.526], [-0.723, 2.324, 16.535], [-2.256, 6.953, 16.546], [-1.493, 4.632, 17.821], [-6.108, 3.098, 17.843], [0.393, 2.7, 19.218], [-1.146, 7.313, 19.229], [0.814, 5.404, 19.229], [-3.805, 3.867, 19.243], [-3.389, 6.566, 19.216], [-1.842, 1.956, 19.228], [-1.499, 4.636, 20.578], [-6.115, 3.095, 20.573], [1.179, 4.283, 21.929], [-3.436, 2.744, 21.928], [0.44, 6.518, 21.916], [-4.187, 4.985, 21.942], [-0.731, 2.323, 21.916], [-2.271, 6.94, 21.92], [-1.497, 4.624, 23.312], [-6.129, 3.089, 23.32], [0.393, 2.693, 24.63], [-1.147, 7.312, 24.598], [0.803, 5.398, 24.628], [-3.808, 3.854, 24.602], [-3.396, 6.56, 24.652], [-1.85, 1.943, 24.626]]}}], "notes_on_the_results": {"notes": ["the search could add or remove atoms at the chemical potentials given, as if from a reservoir, and the interface energy includes what that gained; had the two crystals been their only source, with pure elements left over, the same cells would give 2.11 J/m², or less if those elements reacted in turn"]}, "run_times": ["structure search with the learned potential PET-MAD (153 atoms): 790 s on 16 vCPUs (AMD EPYC).", "r²SCAN relaxation in our DFT code (153 atoms): 422 s on 16 vCPUs (Intel Xeon).", "r²SCAN single point in our DFT code (153 atoms): 665 s on 16 vCPUs (Intel Xeon)."]}